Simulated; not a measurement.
{"fragment": "Al(C2H5)2Cl", "formula": "AlC4H10Cl", "face": "RuAl(110)", "about": "Part of a network of reactions for the thermal atomic layer deposition of RuAl on itself. The slab was cut from the crystal at rev-vdW-DF2's lattice (a = 2.993 Å), and is 6.3 Å thick, with its lowest 50% of atoms held and Al and Ru outermost. In rev-vdW-DF2 its surface energy is 42% above that of the lowest face that was tried, (100), at chemical potentials midway between those of the film's equilibria with its two neighbouring solids. In rev-vdW-DF2's tests of this slab with Cl, CO and an adatom, a finer k-mesh than the energies' moved an energy of adsorption by up to 0.007 eV (0.4%), a wider cell (where the site was the same) by 0.01 eV (0.6%), and more held layers by 0.05 eV (2.7%), where the percentages are of those energies' mean size. The clean slab has no moment in rev-vdW-DF2, but r²SCAN+rVV10 has a magnetic state that is 1 meV an atom lower, which isn't used.", "method": "Plane-wave PAW DFT. rev-vdW-DF2 made the structures and vibrations, from starts that learned potentials proposed, and r²SCAN+rVV10, optB88-vdW and RPBE are single points on those structures. optB88-vdW is close kin to rev-vdW-DF2, so their agreement shows little, and RPBE has no dispersion, so it binds large fragments too weakly. A star marks what is adsorbed. Each fragment is alone in its cell on a clean face, where a film that grows is crowded and rough. Energies are electronic, with no zero-point energy unless they say so. The slab is Al32Ru32, with its lowest 32 atoms held, in a cell of 1.01 nm² by 25 Å, with a dipole correction. Its k-mesh is 2×2 shifted for structures and 3×3 for energies, which are extrapolated from a Gaussian smearing of 0.2 eV. Each energy had a search for lower electronic states. rev-vdW-DF2's also tested for a magnet, and the other methods have spin only where it found one. Free molecules and solids were relaxed in rev-vdW-DF2 too, in cells and meshes of their own, and each method has one cutoff for them and the slab. Atoms count as bonded within 1.22 times the sum of their covalent radii plus 0.1 Å, and hollows of different stacking aren't told apart. Wavenumbers are with the slab held still, so by the reduced mass the stretch of a bond to one of its atoms is too low, by up to about half where that atom is much the lighter.", "search": "The learned potential PET-MAD relaxed 112 starts, which were made by docking it at random sites. It then tried 96 changes to the lowest. Another learned potential relaxed 144 more starts. DFT relaxed 5 of the proposed structures.", "known_errors": ["Against 9 binding energies of H, O and small molecules on Ru, Rh and Ir, derived from measurements, the mean absolute error was 0.33 eV (29% of the mean size) in rev-vdW-DF2, 0.49 (43%) in r²SCAN+rVV10, 0.33 (29%) in optB88-vdW and 0.29 (25%) in RPBE. In rev-vdW-DF2, all of them were too strong. RPBE's error is mostly that of NH₃ and two alkanes, which it binds too weakly or not at all. In rev-vdW-DF2, 7 differences between them of over 0.2 eV (0.61 on average) were 25% off, and 100% had the right sign. So rev-vdW-DF2 missed our pass mark (0.2 eV and 25%, with differences under 50% off and 85% right in sign). Trends between faces are barely tested. No measured case had a halogen, a precursor or a large ligand, or was on Mo or a compound.", "In all 26 whole reactions that were checked against tabulated enthalpies (of metal halides, carbonyls and RuO₄), all four methods put the way from the gaseous precursor to the film too far uphill, by a mean 1.6 to 1.9 eV a molecule (47% to 57% of the mean size). Their spread doesn't show this error, and how it's shared among the steps is unknown.", "A random 75 early fragments were searched again, about three times as hard and from another seed. In rev-vdW-DF2 that found a state over 0.1 eV lower (3% of a mean formation energy) in 6 of them, by at most 0.8 eV. The larger ones among them had had about 50 to 65 starts on PET-MAD, where later ones have 112."], "first_starts_that_became_something_else_on_PET-MAD": {"Al(C2H5)2* + Cl*": 17, "Al(C2H5)* + C2H5* + Cl*": 7, "Al(C2H5)Cl* + C2H5*": 1}, "adsorption_energy_eV": {"reaction": "Al(C2H5)2Cl(g) → Al(C2H5)2Cl*", "rev-vdW-DF2": -2.35, "r²SCAN+rVV10": -2.72, "optB88-vdW": -2.29, "RPBE": -0.75, "range": "1.97 eV, 97% of their mean size (0.43 eV without RPBE)", "signs": "agree"}, "formation_energy_eV": {"reaction": "Al(solid) + 4 CH4(g) + HCl(g) → Al(C2H5)2Cl* + 3.5 H2(g)", "rev-vdW-DF2": -0.62, "r²SCAN+rVV10": -0.71, "optB88-vdW": -0.79, "RPBE": 1.39, "range": "2.18 eV, 248% of their mean size (0.17 eV without RPBE)", "signs": "differ, but only by RPBE's"}, "desorption": {"about": "Whole, by detailed balance with an ideal gas, assuming that every collision sticks with no barrier, on 15 sites a nm². It may react sooner. The adsorbate's atoms vibrate harmonically on a rigid slab, with imaginary modes and those under 50 cm⁻¹ raised to that, which understates the entropy of what is loosely bound.", "°C": [200, 300, 400], "rev-vdW-DF2_zero_point_change_on_adsorbing_eV": -0.04, "free_energy_of_adsorption_at_10_Pa_eV": {"rev-vdW-DF2": [-0.91, -0.61, -0.31], "r²SCAN+rVV10": [-1.28, -0.98, -0.68], "optB88-vdW": [-0.85, -0.55, -0.25], "RPBE": [0.69, 0.99, 1.29]}, "log10_rate_constant_per_s": {"rev-vdW-DF2": [-5.8, -1.5, 1.5], "r²SCAN+rVV10": [-9.8, -4.8, -1.3], "optB88-vdW": [-5.2, -1.0, 1.9], "RPBE": [11.2, 12.5, 13.5], "range": [21.0, 17.3, 14.8], "range_without_RPBE": [4.6, 3.8, 3.2]}}, "in_rev-vdW-DF2": {"bonded": "Al to 1 Al and 2 Ru; C to 1 Ru; Cl to 1 Ru", "bonds_to_the_slab_Å": {"Al1–Ru(s)": [2.46, 2.77], "Al1–Al(s)": [2.69], "C2–Ru(s)": [2.36], "Cl16–Ru(s)": [2.59]}, "own_bonds_Å": {"Al1–C2": 2.19, "Al1–H4": 2.0, "C2–C5": 1.53, "Al1–C9": 1.99, "C9–C12": 1.53, "Al1–Cl16": 2.25}, "bader_charge_e": 0.12, "bader_charges_e": {"Al1": 2.06, "C2": -0.45, "C5": 0.03, "C9": -0.63, "C12": 0.03, "Cl16": -0.74}, "work_function_eV": {"clean": 4.91, "with_it": 4.39}, "d_band_centre_of_the_bonded_atoms_when_clean_eV": -0.83, "largest_move_of_a_slab_atom_Å": 0.2, "wavenumbers_cm-1": "59 71 77 104 119 125 134 155 171 210 238 254 266 289 313 388 398 555 567 597 871 881 922 948 989 991 1136 1171 1203 1222 1284 1325 1343 1374 1382 1415 1423 1430 2546 2643 2686 2903 2918 2941 2949 2949 3002 3018", "poses_and_their_eV_above_it_on_the_structures_mesh": [["Al to 1 Al and 2 Ru; C to 1 Ru; Cl to 1 Ru", 0.0], ["Al to 1 Al and 2 Ru; C to 1 Ru; Cl to 1 Ru", 0.02], ["Al to 1 Al and 2 Ru; C to 1 Ru; Cl to 1 Ru", 0.05], ["Al to 1 Al and 2 Ru; Cl to 1 Ru", 0.07]], "structure_Å": "Al1 0.00 0.00 2.13; C2 2.04 0.75 2.41; H3 2.96 0.16 2.34; H4 1.59 0.25 3.32; C5 2.34 2.18 2.85; H6 2.90 2.21 3.80; H7 3.01 2.71 2.11; H8 1.44 2.80 2.96; C9 -1.25 0.95 3.36; H10 -2.16 0.31 3.40; H11 -0.81 0.90 4.37; C12 -1.64 2.39 3.05; H13 -2.44 2.78 3.71; H14 -0.80 3.09 3.09; H15 -2.09 2.46 2.01; Cl16 -0.11 -2.18 2.67; Al(s) -1.31 0.62 -0.13; Ru(s) -0.50 -1.85 0.13; Ru(s) 1.32 0.67 0.16"}, "doubts": ["Some of these results are doubtful; see the notes after them."], "notes_on_the_results": {"doubts": ["In DFT 1 of its 5 starts didn't stay whole, and the lowest of those became Al(C2H5)2* + Cl*, so this minimum may be a high and short-lived one, whose energy is no guide to how strongly the face binds it."]}, "run_times": ["a search for a fragment's poses with the learned potential PET-MAD (80 atoms): 1,136 s on 16 vCPUs (Intel Xeon).", "relaxations with a learned potential, and not DFT (80 atoms): 30 s on one shared H100.", "rev-vdW-DF2 relaxation of a slab, 6 runs (64 to 80 atoms): 22 to 508 s each on 16 vCPUs (AMD EPYC, Intel Xeon).", "rev-vdW-DF2 single point on a slab, with a search for lower electronic states, 4 runs (64 to 80 atoms): 15 to 615 s each on 16 vCPUs (AMD EPYC, Intel Xeon).", "r²SCAN+rVV10 single point on a slab, with a search for lower electronic states, 2 runs (64 to 80 atoms): 124 to 202 s each on 16 vCPUs (AMD EPYC, Intel Xeon).", "optB88-vdW single point on a slab, with a search for lower electronic states, 2 runs (64 to 80 atoms): 29 to 67 s each on 16 vCPUs (AMD EPYC, Intel Xeon).", "RPBE single point on a slab, with a search for lower electronic states, 2 runs (64 to 80 atoms): 24 to 31 s each on 16 vCPUs (AMD EPYC).", "rev-vdW-DF2 force constants of an adsorbate by finite differences in the DFT code, 3 runs (80 atoms): 411 to 548 s each on 16 vCPUs (AMD EPYC, Intel Xeon)."]}